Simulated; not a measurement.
{"property": "adsorption energy", "adsorbate": "TaCl5", "adsorbate_name": "tantalum pentachloride", "adsorbate_formula": "Cl5Ta", "surface": "a free monolayer of h-BN", "series": ["Adsorption of the compounds MCl5 on a free monolayer of h-BN, changing the central atom M", "Adsorption of TaCl5 on layered materials, changing the material"], "definition": "The energy of the slab with one adsorbate, less those of the relaxed clean slab and the free adsorbate, so that a negative one means binding. It has no zero-point, thermal or spin–orbit term.", "method": "Plane-wave PAW DFT, with a dipole correction and Gaussian smearing of 0.01 eV, extrapolated to none. r²SCAN+rVV10 relaxed the slabs at a cutoff of 570 eV with the Γ point. rev-vdW-DF2, RPBE-D3, HSE06-D3 and ωB97M-V are self-consistent single points on those structures, at 510 eV (570 for ωB97M-V). D3 is the dftd3 library's, with zero damping for RPBE and Becke–Johnson damping for HSE06. The free adsorbate is in a box, at Γ. The DFT code's cutoffs are the middle of a smooth edge, and its single points have its search for lower electronic states. The slab's runs have no spin, and that with the adsorbate was tested for a magnetic state.", "slab": "The sheet has the bulk crystal's lattice, and one atom is held so that it can't drift. Its cell has 25 B and 25 N, and one adsorbate on one side, which is 0.74 per nm².", "search": "The learned potential PET-MAD with D3 and another learned potential proposed poses from 208 starts and 48 further moves. DFT took a few steps in 10 trials, and went on to relax 4. The search was for the whole molecule, and didn't look for its reactions, whose products may lie much lower. Starts were put in contact, so a barrier may lie between the gas and a structure here.", "known_errors": "Against 9 measured energies of hydrocarbons, N₂ and CO on graphite or graphene, r²SCAN+rVV10 passed our check. It missed them by 0.01 eV on average (3% of their mean), and changes between like cases by 0.02 eV (7%). The other methods' errors in the energies were 6% in rev-vdW-DF2 and 6% in RPBE-D3. None of those adsorbates had Cl or Ta, so this case counts as unchecked. In 76 adsorptions of molecules on silicon and, less often, its oxide and nitride, mostly weak ones, the mean differences from our values corrected to CCSD(T) were 8% (0.05 eV) for r²SCAN+rVV10, 10% for rev-vdW-DF2, 12% for ωB97M-V, 15% for RPBE-D3 and 17% for HSE06-D3. In 70 random cases, two searches that were at least as thorough as this one differed by over 0.05 eV in five (by up to 1.2 eV, or about 50%), and in a sixth only one of them found a minimum with the molecule whole. So a lower structure is missed in a few per cent or more. In 25 cases, 1.3 to 2 times the area moved the energy by 0.02 eV on average (1%), and 0.19 at most. In 27 cases on nine crystalline faces, a slab half as thick again moved it by 0.01 eV on average (1%) and 0.08 at most, but on rutile TiO₂(110) the thickness moved it by up to 0.3 eV (12%).", "adsorption_energy_eV": {"r²SCAN+rVV10": -0.46, "rev-vdW-DF2": -0.42, "RPBE-D3": -0.44, "HSE06-D3": -0.58, "ωB97M-V": -0.57}, "agreement": "The 5 functionals agree on the sign. They span 0.16 eV, or 35% of r²SCAN+rVV10's value.", "in_r²SCAN+rVV10": {"geometry": {"about": "A bond here is a distance within 0.4 Å of the sum of two covalent radii, or 0.3 Å with H.", "binding": "No atom of it is within bonding distance of the surface, and it has no ordinary hydrogen bond.", "pair_that_comes_nearest_to_a_bond_ang": {"adsorbate Ta to surface N": 3.75}, "height_of_its_lowest_Cl_over_the_outermost_B_and_N_ang": 3.26, "its_most_changed_bonds_free_and_adsorbed_ang": {"Ta–Cl": [[2.267, 2.305], [2.267, 2.305], [2.267, 2.231], [2.319, 2.306]]}, "largest_move_in_the_slab_but_for_H_ang": {"N": 0.06}, "shortest_distance_to_its_periodic_images_ang": 8.02}, "parts_of_the_energy_eV": {"straining_the_slab": 0.02, "straining_the_adsorbate": 0.1, "joining_the_two_in_those_shapes": -0.58}, "rVV10's_term_within_the_whole_eV": -0.37, "bader_charges_e": {"net_on_the_adsorbate's_atoms": -0.02}, "dipole_of_the_free_adsorbate_debye": 0.01, "shift_of_the_vacuum_level_on_adsorption_eV": -0.13, "vibrations": {"about": "Harmonic and unscaled. The slab is fixed. Modes against the surface are rough, and those under 100 cm⁻¹ aren't listed.", "free_per_cm": [406, 405, 405, 365, 332, 188, 187, 167, 141, 141], "adsorbed_per_cm": [426, 396, 372, 370, 325, 213, 157, 157, 141, 135, 134], "change_of_zero_point_energy_on_adsorption_eV": 0.01}, "structure": {"about": "In Å, from the slab's nearest atom, with z along the outward normal.", "cell_ang": [[12.503, 0.0, 0.0], [-6.251, 10.828, 0.0], [0.0, 0.0, 21.0]], "adsorbate": ["Ta 1.43 -2.03 3.86", "Cl 2.53 -3.99 3.33", "Cl 1.43 -2.02 6.09", "Cl 0.33 -0.08 3.32", "Cl -0.54 -3.14 3.36", "Cl 3.39 -0.93 3.34"], "nearest_atoms_of_the_slab": ["N 0.00 0.00 0.00", "N 2.50 -4.33 0.01", "B -1.25 -3.61 0.06", "B 2.51 -1.44 0.06", "B 1.25 0.72 0.03", "B 1.25 -3.61 0.05", "B 3.75 -3.61 0.03", "N -1.25 -2.16 0.04", "N 3.75 -2.17 0.04", "N 2.50 0.00 0.04", "B 0.00 -1.44 0.05", "N 0.00 -4.33 0.05", "B 5.00 -1.44 0.05", "B 3.75 0.72 0.05", "B -1.25 0.72 0.02", "N 1.25 -2.16 0.11", "B 2.50 -5.77 0.03", "N 5.00 0.00 0.06"]}}, "orbital_levels_from_the_vacuum_eV": {"about": "A thin slab's edges differ from a thick crystal's, and may be those of either face. An empty level within 1.2 eV of the vacuum is left out.", "r²SCAN+rVV10": {"clean_slab_over_the_whole_zone": {"highest_filled": -6.03}, "free_adsorbate": {"highest_filled": -8.12, "lowest_empty": -4.33}, "clean_slab_on_the_mesh": {"highest_filled": -6.44}, "with_the_adsorbate_on_the_mesh": {"highest_filled": -6.31, "lowest_empty": -4.13, "shares_of_those_on_the_adsorbate": [0.0, 0.99]}}, "HSE06": {"clean_slab_over_the_whole_zone": {"highest_filled": -6.57}, "free_adsorbate": {"highest_filled": -8.75, "lowest_empty": -4.07}, "clean_slab_on_the_mesh": {"highest_filled": -7.0}, "with_the_adsorbate_on_the_mesh": {"highest_filled": -6.87, "lowest_empty": -3.85, "shares_of_those_on_the_adsorbate": [0.0, 0.99]}}}, "runs_below": "They are those on the slab with its adsorbate, and any that ran out of memory. The references' had like inputs, and are left out with their warnings. The first steps were stopped after six on purpose, which the DFT code can call a failure.", "run_times": ["relaxations with a learned potential, and not DFT (56 atoms): 10 s on one shared H100.", "search for poses with the learned potential PET-MAD-S 1.6.0 and D3 (56 atoms): 707 s on 16 vCPUs (AMD EPYC).", "r²SCAN+rVV10 first steps from several poses in the DFT code, 3 runs (56 atoms): 207 to 485 s each on 8 vCPUs (Intel Xeon).", "r²SCAN+rVV10 relaxation, 4 runs (56 atoms): 17 to 56 s each on 8 vCPUs (AMD EPYC, Intel Xeon).", "r²SCAN+rVV10 forces at displaced structures, for vibrations, in the DFT code (56 atoms): 639 s on 8 vCPUs (AMD EPYC).", "r²SCAN+rVV10 single point, 2 runs (56 atoms): 135 to 210 s each on 8 vCPUs (AMD EPYC, Intel Xeon).", "rev-vdW-DF2 and RPBE single points (56 atoms): 21 s on 8 vCPUs (AMD EPYC).", "HSE06 single point (56 atoms): 88 s on 8 vCPUs (AMD EPYC).", "ωB97M-V single point (56 atoms): 213 s on 8 vCPUs (AMD EPYC)."]}